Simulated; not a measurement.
{"property": "segregation of a dopant, solute or vacancy to a planar fault", "host": "Ir", "host_structure": "fcc", "fault": "coherent twin boundary on (1 1 1)", "guest": "Al on a site of Ir", "series": ["Guests on sites of Ir at the coherent twin boundary on (1 1 1) in fcc Ir"], "definition": "A segregation energy is that of the cell with the guest at a site, less that with it at the reference, 8.9 Å from the fault's middle. A negative one means that the fault binds the guest.", "method": "r²SCAN, with plane waves and PAW, in a fixed periodic cell of 192 sites, in which the faults lie 18 Å apart and the guest 9.4 Å from its images. The learned potential PET-MAD, which knows no charge, relaxed 15 starts, with the guest or its neighbours pushed off each site. r²SCAN relaxed every atom, from each ideal site, keeping each start's symmetry. The plane waves faded out smoothly about a cutoff of 570 eV, with Gaussian smearing of 0.2 eV, and energies are taken to zero width. It was relaxed on 4×4×1 k-points, and its energy is on 7×7×2. The DFT code's search for lower electronic states ran on each final structure, on the coarser mesh, and included magnetic ones. PBEsol and RPBE repeated the main sites as single points on r²SCAN's structures, at 330 and 330 eV. The structures were scaled by 0.996 for PBEsol and 1.011 for RPBE, which brings the pure host to that functional's own volume. There is no spin–orbit coupling, and no vibration or temperature. Neighbours are listed out to 3.32 Å, or to 1.22 times the nearest one's distance if that is more.", "known_errors": "No segregation energy has been checked directly. The changes that they imply in an intrinsic fault's energy missed their check against four measured alloys of Cu and Ag, with 5 to 10% of solute: all fell, as measured, but the median error was 75% (8 mJ/m²), and the three of Cu fell too far. Wider or longer cells, or denser k-meshes, moved the energies of ten substitutional solutes in nonmagnetic elemental metals by 0.005 eV (5%) on average, and at most by 0.02. Larger cells weren't tried in compounds. A search with three times the starts and no symmetry changed one of 13 cases drawn at random, none of them an interstitial, by over 0.01 eV. That was Ni in TiN, by 0.06, which can leave its site in several directions. A metal's expansion is an estimate, corrected by the finer mesh's stress and a guessed stiffness, and can differ by 0.05 Å from its relaxed structure's.", "doubts": ["Some of these results are doubtful; see the notes after them."], "segregation_energy_on_the_site_nearest_the_fault's_middle_eV": {"r2SCAN": -0.129, "PBEsol": -0.135, "RPBE": -0.122}, "agreement": "The methods agree on the sign. They span 0.013, or 10% of their mean size.", "lowest_site_near_the_fault": {"height_ang": -2.23, "segregation_energy_eV": {"r2SCAN": -0.133, "PBEsol": -0.114, "RPBE": -0.109}}, "sites": [{"height_ang": 0.0, "segregation_energy_eV": {"r2SCAN": -0.129, "PBEsol": -0.135, "RPBE": -0.122}, "r2SCAN": {"without_the_guest": {"stacking": "hexagonal", "neighbours_ang": "6 Ir at 2.719, 6 Ir at 2.727", "bader_charge_e": -0.02}, "neighbours_ang": "6 Ir at 2.707, 6 Ir at 2.713", "move_off_the_site_ang": 0.0, "bader_charge_e": 2.31, "segregation_on_the_coarser_mesh_eV": -0.12}}, {"height_ang": -2.23, "segregation_energy_eV": {"r2SCAN": -0.133, "PBEsol": -0.114, "RPBE": -0.109}, "r2SCAN": {"without_the_guest": {"stacking": "cubic", "neighbours_ang": "3 Ir at 2.710, 6 Ir at 2.719, 3 Ir at 2.727", "bader_charge_e": 0.01}, "neighbours_ang": "6 Ir at 2.699, 3 Ir at 2.704, 3 Ir at 2.725", "move_off_the_site_ang": 0.02, "bader_charge_e": 2.33, "segregation_on_the_coarser_mesh_eV": -0.129}}, {"height_ang": -4.44, "segregation_energy_eV": {"r2SCAN": 0.028}, "r2SCAN": {"without_the_guest": {"stacking": "cubic", "neighbours_ang": "3 Ir at 2.710, 9 Ir at 2.720", "bader_charge_e": 0.0}, "neighbours_ang": "6 Ir at 2.702, 6 Ir at 2.709", "move_off_the_site_ang": 0.01, "bader_charge_e": 2.32, "segregation_on_the_coarser_mesh_eV": 0.029}}, {"height_ang": -6.66, "segregation_energy_eV": {"r2SCAN": 0.027}, "r2SCAN": {"without_the_guest": {"stacking": "cubic", "neighbours_ang": "12 Ir at 2.720", "bader_charge_e": 0.0}, "neighbours_ang": "6 Ir at 2.703, 3 Ir at 2.713, 3 Ir at 2.718", "move_off_the_site_ang": 0.0, "bader_charge_e": 2.32, "segregation_on_the_coarser_mesh_eV": 0.037}}, {"height_ang": -8.88, "role": "the reference", "stands_at_eV": 0.0, "r2SCAN": {"without_the_guest": {"stacking": "cubic", "neighbours_ang": "12 Ir at 2.719", "bader_charge_e": 0.0}, "neighbours_ang": "6 Ir at 2.703, 6 Ir at 2.714", "move_off_the_site_ang": 0.0, "bader_charge_e": 2.32}}], "change_in_the_fault's_energy_for_each_percent_of_those_sites_mJ_per_m2": {"about": "It's an estimate for dilute guests spread at random, with no segregation. One part sums the energies on the 5 atomic planes of Ir nearest the fault, and is uncertain by about 3.4, from the reference alone. The other is from the fault's own stress, as each per cent changes the lattice by −0.016%, taken as alike along all axes.", "r2SCAN": -8.3, "its_parts": {"from_the_sites": -8.5, "from_the_lattice": 0.1}}, "relaxation_volume_at_the_reference_from_the_cell's_pressure_r2SCAN_ang3": -0.7, "clean_fault_r2SCAN": {"energy_mJ_per_m2": 203, "expansion_along_the_normal_ang": 0.0, "volume_for_each_site_ang3": 14.22}, "perfect_crystal_r2SCAN": {"space_group": "Fm-3m (225)", "unstrained_cell_to_which_the_indices_refer": {"a_ang": 3.845, "b_ang": 3.845, "c_ang": 3.845, "alpha": 90.0, "beta": 90.0, "gamma": 90.0}, "bulk_modulus_at_fixed_shape_and_sites_GPa": 377}, "structures_r2SCAN": {"about": "The atoms are those nearest the guest, in Å from it, with z along the fault's normal.", "cell_ang": [[8.157, -4.709, 0.0], [0.0, 9.419, 0.0], [0.0, 0.0, 35.528]], "at_a_height_of_0.0_ang": ["Al 0.000 0.000 0.000", "Ir -1.353 0.781 -2.211", "Ir -1.353 0.781 2.211", "Ir 0.000 -1.563 -2.211", "Ir 0.000 -1.563 2.211", "Ir 1.353 0.781 -2.211", "Ir 1.353 0.781 2.211", "Ir 1.349 2.354 0.000", "Ir 2.713 -0.009 0.000", "Ir -1.364 -2.345 0.000", "Ir 1.364 -2.345 0.000", "Ir -2.713 -0.009 0.000", "Ir -1.349 2.354 0.000", "Ir -2.713 -1.566 -2.223", "Ir -2.713 -1.566 2.223", "Ir 2.713 -1.566 -2.223", "Ir 2.713 -1.566 2.223", "Ir 0.000 3.132 -2.223", "Ir 0.000 3.132 2.223", "Ir -1.358 -0.784 -4.431", "Ir -1.358 -0.784 4.431", "Ir 0.000 1.568 -4.431", "Ir 0.000 1.568 4.431", "Ir 1.358 -0.784 -4.431", "Ir 1.358 -0.784 4.431", "Ir 4.078 2.354 0.000", "Ir 0.000 -4.709 0.000", "Ir -4.078 2.354 0.000", "Ir 4.076 0.788 -2.225", "Ir 4.076 0.788 2.225"], "at_the_reference": ["Al 0.000 0.000 0.000", "Ir 1.351 2.341 0.000", "Ir 2.703 0.000 0.000", "Ir -1.351 -2.341 0.000", "Ir 1.351 -2.341 0.000", "Ir -2.703 0.000 0.000", "Ir -1.351 2.341 0.000", "Ir 1.356 0.783 -2.217", "Ir -1.356 -0.783 2.217", "Ir 1.356 -0.783 2.217", "Ir 0.000 -1.566 -2.217", "Ir 0.000 1.566 2.217", "Ir -1.356 0.783 -2.217", "Ir 2.713 1.567 2.213", "Ir -2.713 -1.567 -2.213", "Ir 0.000 -3.133 2.213", "Ir 2.713 -1.567 -2.213", "Ir -2.713 1.567 2.213", "Ir 0.000 3.133 -2.213", "Ir -4.078 -0.788 2.217", "Ir 2.722 3.138 -2.217", "Ir -2.722 -3.138 2.217", "Ir 4.078 0.788 -2.217", "Ir -1.356 -3.926 -2.217", "Ir 2.722 -3.138 2.217", "Ir 1.356 -3.926 -2.217", "Ir 4.078 -0.788 2.217", "Ir -4.078 0.788 -2.217", "Ir -1.356 3.926 2.217", "Ir -2.722 3.138 -2.217"]}, "notes_on_the_results": {"doubts": ["The two farthest sites differ by 0.027 eV, or 20% of the largest energy near the fault, so the reference is that uncertain."]}, "run_times": ["r²SCAN relaxation of the perfect crystal, in the DFT code (1 atoms): 14 s on 8 vCPUs (AMD EPYC).", "r²SCAN relaxation of a fault, with single points of it and of the perfect crystal, in the DFT code, in which at least one calculation stopped for want of memory (16 atoms): 831 s on 16 vCPUs (AMD EPYC).", "a search of a guest's sites and forms on the learned potential PET-MAD (192 atoms): 77 s on 16 vCPUs (AMD EPYC).", "r²SCAN runs of the wide cell without a guest, in the DFT code (192 atoms): 192 s on 16 vCPUs (AMD EPYC).", "r²SCAN runs of the wide cell without a guest, in the DFT code (192 atoms): 569 s on 32 vCPUs (AMD EPYC).", "r²SCAN relaxation and single point of a guest at one site, in the DFT code, 5 runs (192 atoms): 2,335 to 4,162 s each on 32 vCPUs (AMD EPYC).", "PBEsol search for the perfect crystal's volume, in the DFT code (1 atoms): 5 s on 8 vCPUs (AMD EPYC).", "PBEsol single points on r²SCAN's structures, in the DFT code, 3 runs (192 atoms): 900 to 1,909 s each on 16 vCPUs (AMD EPYC, Intel Xeon).", "RPBE search for the perfect crystal's volume, in the DFT code (1 atoms): 4 s on 8 vCPUs (AMD EPYC).", "RPBE single points on r²SCAN's structures, in the DFT code, 3 runs (192 atoms): 1,102 to 1,893 s each on 16 vCPUs (AMD EPYC)."]}